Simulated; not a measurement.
{"formula": "CaTi4O9", "space_group": "P4/n", "property": "dielectric response", "method": {"name": "r²SCAN perturbation theory, at 0 K", "program": "dft", "known_error": "In our tests against measurements, in r²SCAN, electronic permittivities under 5, in transition metals' compounds, were typically 10% off (4 crystals), and static ones under 20 were 4% off (85, mostly measured at room temperature)."}, "notes": ["The indices and the reflectance, at normal incidence, hold well below the gap and above the vibrations, and the polarisability is by Clausius and Mossotti's relation. A single permittivity is a mean over directions, and the single index and the reflectance follow from the mean electronic permittivity. The principal indices are listed lowest first, and the birefringence is their spread.", "Tensors have x along a and y in the plane of a and b, and a Born tensor is that of the atom at its site's listed position, with a row for each direction of the field. An element's sites are numbered in the structure's order.", "The listed frequencies are harmonic, at Γ and transverse, with each degenerate set given once. Stability away from Γ wasn't calculated.", "The remaining notes are on the crystal's structure and ground state.", "In a wide-gap oxide of Ti, V, Nb, Ta, Mo or W, the gap in r²SCAN is typically 0 to 15% below the measured edge of absorption, by our tests."], "caution": "Some of these results are doubtful; see the notes after them.", "structure": {"origin_choice": 2, "cell": {"a": 8.44, "c": 4.784}, "sites": [["Ca", "2c", 0.25, 0.25, 0.3318], ["Ti", "8g", 0.0384, 0.657, 0.1445], ["O", "2a", 0.25, 0.75, 0], ["O", "8g", -0.0028, 0.3235, 0.515], ["O", "8g", 0.0434, 0.1452, 0.0067]], "relaxed_in": "r²SCAN", "starting_structure": "a calculated one from the Materials Project"}, "values": {"static_permittivity": 11.1, "electronic_permittivity": 4.12, "ionic_permittivity": 6.95, "refractive_index": 2.03, "principal_refractive_indices": [2.019, 2.019, 2.053], "birefringence": 0.034, "reflectance_below_the_gap": 0.116, "electronic_polarisability_Å3_per_formula_unit": 20.7, "static_permittivity_tensor": [[12.4, 0, 0], [0, 12.4, 0], [0, 0, 8.53]], "electronic_permittivity_tensor": [[4.08, 0, 0], [0, 4.08, 0], [0, 0, 4.22]], "born_charges_e": [{"site": "Ca", "mean": 2.59, "tensor": [[2.58, 0, 0], [0, 2.58, 0], [0, 0, 2.62]]}, {"site": "Ti", "mean": 4.13, "tensor": [[3.82, 0.18, -0.21], [0.18, 4.5, 0.11], [0.06, 0.01, 4.08]]}, {"site": "O1", "mean": -2.43, "tensor": [[-3.03, -0.2, 0], [0.2, -3.03, 0], [0, 0, -1.22]]}, {"site": "O2", "mean": -1.7, "tensor": [[-1.19, 0.07, 0.44], [0.08, -1.01, -0.25], [0.27, -0.15, -2.92]]}, {"site": "O3", "mean": -2.47, "tensor": [[-2.58, 0.54, 0.42], [0.44, -3.32, 0.24], [0.24, 0.11, -1.51]]}], "infrared_active_frequencies_cm-1": [131, 146, 179, 214, 216, 244, 260, 282, 305, 339, 340, 428, 447, 482, 488, 527, 623, 677, 902, 916], "permittivity_that_each_adds": [0.21, 0.03, 0.03, 0.43, 0.61, 0.0, 0.02, 0.38, 0.0, 0.01, 1.13, 0.39, 1.77, 0.36, 1.04, 0.05, 0.0, 0.1, 0.03, 0.35], "other_optical_frequencies_cm-1": [122, 134, 151, 155, 169, 177, 180, 205, 228, 232, 235, 247, 267, 281, 282, 289, 297, 312, 327, 341, 355, 375, 378, 393, 408, 417, 418, 431, 454, 471, 521, 560, 593, 726, 732, 736, 901, 913, 917, 952], "highest_polar_longitudinal_frequency_cm-1": 1035}, "ground_state": {"method": "r²SCAN", "program": "dft", "energy_above_hull_meV_per_atom": 114, "magnetic_order": "none"}, "notes_on_the_results": {"notes": ["The k-mesh may be coarse for the vibrations. It wasn't refined further, since a small error in their forces would change the static permittivity by under 4%.", "Of the 6.95 that the ions add to the mean permittivity, 1.77 comes from the vibration at 447 cm⁻¹ (kinetic energy 61% O and 38% Ti), 1.13 from that at 340 cm⁻¹ (52% O and 47% Ti) and 1.04 from that at 488 cm⁻¹ (86% O and 14% Ti). The lowest vibration that adds 0.1 or more is at 131 cm⁻¹ (54% Ti and 44% O), and adds 0.21. The polar vibrations' mean frequency, weighted by what each adds and taken over inverse squares, is 315 cm⁻¹.", "The lowest optical vibration's kinetic energy is 41% Ti, 36% O and 24% Ca, and the highest one's 72% O and 28% Ti.", "The structure's symmetry forbids piezoelectricity.", "The remaining notes are on the crystal's structure and ground state.", "Another structure of this formula, one built by analogy in space group Pmmn, lies 83 meV per atom below the crystal."]}, "run_times": {"this_property": ["r²SCAN DFPT Γ-point phonons, permittivity and Born charges with their ground state (28 atoms, 24 k-points, further k-points of its own for the field's response): 31 s on 16 vCPUs (AMD EPYC)."]}}